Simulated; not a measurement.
{"formula": "Cs2Ra2O3", "space_group": "P2_1/c", "property": "electric field gradients and quadrupole couplings", "method": {"name": "r²SCAN+rVV10", "program": "dft", "known_error": "In our tests on 74 crystals, 83 quadrupole couplings of various elements lay typically 10% from the measured ones, and within 25% four times in five, though small ones can be far off."}, "notes": ["The gradients are for atoms at rest. Vzz is the tensor's principal value of largest size. A coupling is the size of eQVzz/h, for the isotope's tabulated quadrupole moment Q (Stone, IAEA, INDC(NDS)-0833, 2021). A site's number counts its element's sites in the structure's order.", "We haven't compared a gradient at Ra with measurement, so the known error doesn't cover it.", "The values leave out spin–orbit coupling.", "The remaining notes are on the crystal's structure and ground state.", "Nearly all the compounds of Ra from which the hull is built are copies of like elements' compounds, so a missing competing phase is likelier than usual.", "The gap in r²SCAN+rVV10 is typically 20 to 30% too narrow, by our tests."], "caution": "Some of these results are doubtful; see the notes after them.", "structure": {"cell": {"a": 7.502, "b": 7.76, "c": 7.868, "beta": 118.9}, "sites": [["Cs", "4e", 0.1393, 0.157, 0.4064], ["Ra", "4e", 0.3405, 0.6313, 0.5758], ["O", "2a", 0, 0, 0], ["O", "4e", 0.3398, 0.5734, 0.2396]], "relaxed_in": "r²SCAN+rVV10", "starting_structure": "a guess, made by putting other elements into another crystal's structure, with its cell estimated from like compounds, by learned potentials and a fit to DFT's volumes"}, "values": {"sites": {"Cs": {"Vzz_1e21_V_per_m2": 10.7, "asymmetry": 0.04, "isotope": "133Cs", "quadrupole_coupling_size_MHz": 0.891, "highest_NQR_line_MHz": 0.191}, "Ra": {"Vzz_1e21_V_per_m2": 34.8, "asymmetry": 0.99}, "O1": {"Vzz_1e21_V_per_m2": -2.83, "asymmetry": 0.22, "Vzz_axis": "towards a neighbouring Ra", "isotope": "17O", "quadrupole_coupling_size_MHz": 1.75, "highest_NQR_line_MHz": 0.521}, "O2": {"Vzz_1e21_V_per_m2": -2.26, "asymmetry": 0.94, "Vzz_axis": "at 29° to its shortest bond (to Ra)", "isotope": "17O", "quadrupole_coupling_size_MHz": 1.4, "highest_NQR_line_MHz": 0.374}}}, "ground_state": {"method": "r²SCAN+rVV10", "program": "dft", "energy_above_hull_meV_per_atom": 53, "magnetic_order": "none"}, "notes_on_the_results": {"notes": ["By Löwdin's projections, O1's p orbital along the axis of Vzz holds 1.68 electrons, and the two across it 1.64 each on average; O2's p orbital along the axis of Vzz holds 1.68 electrons, and the two across it 1.64 each on average. These counts move charge from anions to cations, so they compare only between sites with like neighbours, and to about 0.03 electron. In our tests an imbalance of under 0.2 electron followed the gradient poorly.", "Where the asymmetry is near 1, Vzz's sign and axis say little."]}, "run_times": {"this_property": ["r²SCAN+rVV10 single point with electric field gradients (14 atoms, 5×5×5 k-mesh): 15 s on 16 vCPUs (Intel Xeon).", "r²SCAN+rVV10 single point (14 atoms, 5×5×5 k-mesh): 28 s on 16 vCPUs (Intel Xeon).", "Together these used 11 vCPU-minutes."]}}